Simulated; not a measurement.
{"material": "amorphous AlInO₃ on GaN", "family": "amorphous insulators on GaN and silicon carbide", "design": {"channel": "GaN", "host": "Al", "guest": "In", "share": 0.5, "nitrogen": 0}, "what": "one periodic stack of amorphous AlInO₃ and GaN(0001), with two interfaces", "formula": "Al25Ga120In25H18N120O84", "method": "Quenched from the melt with the learned potential PET-MAD, and partly relaxed in r²SCAN with the channel's inner planes held. The barriers use this stack's line-up, HSE06 edges for the channel, and dielectric-dependent PBE0 edges for the vibrating glass. The channel is two mirrored halves, whose backs are capped with hydrogen and face each other across a gap.", "check_against_measurements": {"summary": "Barriers for holes were compared with 18 photoemission values from three groups, mostly of simple oxides on GaN. A change of insulator within one group's values was 0.63 eV off, against 1.03 eV for predicting no change, but among the metal oxides alone it was hardly better than predicting no change. Barriers for electrons failed the same check (1.6 eV off, no better than no change), and oxynitrides, the interface's own dipole and the other properties are unchecked.", "properties": {"barrier for holes": {"bar": "missed, with an error in a change of 0.63 eV, where 0.5 was allowed and predicting no change gives 1.03", "least_change_taken_as_resolved": "0.65 eV"}}, "failed": {"barrier for electrons": "an error in a change of 1.63 eV, against a bar of 0.50 and 1.60 for predicting no change"}}, "known_limit": "Against 12 measured cases on GaN and SiC, ten of this method's conduction edges were within about 0.8 eV, as often high as low. MgO's was about 3 eV too low, and that of an oxide of Al and Ti 1.5 eV too high. So a change in the barrier for electrons between insulators was no better than predicting none.", "caveats": ["By our own rule, a cell is partly crystallised if its cations' strongest Bragg peak is over half a perfect crystal's. Glassy ones have 0.15 to 0.4 of it, and some lie between.", "The hybrid's gaps of these glasses can miss those of real films by about 2 eV either way. Silica's is 9.9 eV against a measured 8.9 (Afanas'ev and Stesmans, 2000), and MgO's barriers on GaN are 2.3 eV for holes and 0.1 for electrons, against a measured 1.2 and 2.8 (Supardan and colleagues, 2019)."], "against_photoemission": "This very pair wasn't compared. In the check's Al₂O₃ on GaN, the insulator's conduction edge over the channel's valence edge is 0.13 eV above the median of 3 series of measurements (whose values span 0.8 eV), and the barrier for holes is within 0.1 eV of the median of 2 series of measurements (whose values span 0.8 eV). In the check's Al₀.₆₄Ti₀.₃₆O₁.₆₈ on GaN, the insulator's conduction edge over the channel's valence edge is 1.55 eV above one group's measured value, and the barrier for holes is 0.66 eV above one group's measured value. This design may miss by another amount.", "quench_ps": 13.8, "partly_crystallised": false, "strongest_bragg_peak_of_the_cations": 0.196, "barriers_ev": {"electrons": -0.164, "holes": 1.262}, "r2scan_gap_at_one_k_point_ev": 2.175, "largest_force_left_ev_angstrom": 0.064, "structure_from_learned_potential": {"lattice_angstrom": [[9.567, 5.524, 0.0], [-9.567, 5.524, 0.0], [0.0, 0.0, 46.186]], "sites_fractional": [["Ga", 0.9965, 0.5012, 0.6073], ["Ga", 0.1613, 0.8319, 0.6063], ["Ga", 0.9958, 0.0013, 0.6083], ["Ga", 0.1633, 0.3366, 0.6084], ["Ga", 0.3316, 0.6666, 0.6098], ["Ga", 0.3293, 0.17, 0.6062], ["Ga", 0.4993, 0.505, 0.6076], ["Ga", 0.6637, 0.8365, 0.6073], ["Ga", 0.499, 0.0007, 0.6068], ["Ga", 0.6644, 0.336, 0.6069], ["Ga", 0.8273, 0.6672, 0.6067], ["Ga", 0.8295, 0.1672, 0.6094], ["N", 0.1655, 0.6664, 0.5939], ["N", 0.3297, 0.0011, 0.5937], ["N", 0.1619, 0.1695, 0.5938], ["N", 0.3309, 0.5007, 0.5942], ["N", 0.494, 0.8319, 0.5936], ["N", 0.4979, 0.3369, 0.5937], ["N", 0.6635, 0.6683, 0.5927], ["N", 0.8314, 0.0037, 0.5938], ["N", 0.6654, 0.1693, 0.5937], ["N", 0.8313, 0.5022, 0.5931], ["N", 0.9953, 0.8339, 0.5936], ["N", 0.9964, 0.3339, 0.5943], ["Ga", 0.1671, 0.6664, 0.5517], ["Ga", 0.3331, 0.0001, 0.5514], ["Ga", 0.1656, 0.1671, 0.5516], ["Ga", 0.3329, 0.5002, 0.5519], ["Ga", 0.4988, 0.8324, 0.5516], ["Ga", 0.5, 0.3342, 0.5514], ["Ga", 0.6662, 0.6668, 0.5511], ["Ga", 0.8332, 0.0007, 0.5518], ["Ga", 0.6672, 0.167, 0.5515], ["Ga", 0.8333, 0.5004, 0.5512], ["Ga", 0.9992, 0.8336, 0.5514], ["Ga", 0.9993, 0.3329, 0.5519], ["N", 0.0, 0.5, 0.5374], ["N", 0.1667, 0.8333, 0.5374], ["N", 0.0, 0.0, 0.5374], ["N", 0.1667, 0.3333, 0.5374], ["N", 0.3333, 0.6667, 0.5374], ["N", 0.3333, 0.1667, 0.5374], ["N", 0.5, 0.5, 0.5374], ["N", 0.6667, 0.8333, 0.5374], ["N", 0.5, 0.0, 0.5374], ["N", 0.6667, 0.3333, 0.5374], ["N", 0.8333, 0.6667, 0.5374], ["N", 0.8333, 0.1667, 0.5374], ["Ga", 0.0, 0.5, 0.495], ["Ga", 0.1667, 0.8333, 0.495], ["Ga", 0.0, 0.0, 0.495], ["Ga", 0.1667, 0.3333, 0.495], ["Ga", 0.3333, 0.6667, 0.495], ["Ga", 0.3333, 0.1667, 0.495], ["Ga", 0.5, 0.5, 0.495], ["Ga", 0.6667, 0.8333, 0.495], ["Ga", 0.5, 0.0, 0.495], ["Ga", 0.6667, 0.3333, 0.495], ["Ga", 0.8333, 0.6667, 0.495], ["Ga", 0.8333, 0.1667, 0.495], ["N", 0.1667, 0.6667, 0.4812], ["N", 0.3333, 1.0, 0.4812], ["N", 0.1667, 0.1667, 0.4812], ["N", 0.3333, 0.5, 0.4812], ["N", 0.5, 0.8333, 0.4812], ["N", 0.5, 0.3333, 0.4812], ["N", 0.6667, 0.6667, 0.4812], ["N", 0.8333, 1.0, 0.4812], ["N", 0.6667, 0.1667, 0.4812], ["N", 0.8333, 0.5, 0.4812], ["N", 0.0, 0.8333, 0.4812], ["N", 1.0, 0.3333, 0.4812], ["Ga", 0.1667, 0.6667, 0.4388], ["Ga", 0.3333, 1.0, 0.4388], ["Ga", 0.1667, 0.1667, 0.4388], ["Ga", 0.3333, 0.5, 0.4388], ["Ga", 0.5, 0.8333, 0.4388], ["Ga", 0.5, 0.3333, 0.4388], ["Ga", 0.6667, 0.6667, 0.4388], ["Ga", 0.8333, 1.0, 0.4388], ["Ga", 0.6667, 0.1667, 0.4388], ["Ga", 0.8333, 0.5, 0.4388], ["Ga", 0.0, 0.8333, 0.4388], ["Ga", 1.0, 0.3333, 0.4388], ["N", 0.0, 0.5, 0.4249], ["N", 0.1667, 0.8333, 0.4249], ["N", 0.0, 0.0, 0.4249], ["N", 0.1667, 0.3333, 0.4249], ["N", 0.3333, 0.6667, 0.4249], ["N", 0.3333, 0.1667, 0.4249], ["N", 0.5, 0.5, 0.4249], ["N", 0.6667, 0.8333, 0.4249], ["N", 0.5, 0.0, 0.4249], ["N", 0.6667, 0.3333, 0.4249], ["N", 0.8333, 0.6667, 0.4249], ["N", 0.8333, 0.1667, 0.4249], ["Ga", 0.0, 0.5, 0.3826], ["Ga", 0.1667, 0.8333, 0.3826], ["Ga", 0.0, 0.0, 0.3826], ["Ga", 0.1667, 0.3333, 0.3826], ["Ga", 0.3333, 0.6667, 0.3826], ["Ga", 0.3333, 0.1667, 0.3826], ["Ga", 0.5, 0.5, 0.3826], ["Ga", 0.6667, 0.8333, 0.3826], ["Ga", 0.5, 0.0, 0.3826], ["Ga", 0.6667, 0.3333, 0.3826], ["Ga", 0.8333, 0.6667, 0.3826], ["Ga", 0.8333, 0.1667, 0.3826], ["N", 0.1667, 0.6667, 0.3687], ["N", 0.3333, 1.0, 0.3687], ["N", 0.1667, 0.1667, 0.3687], ["N", 0.3333, 0.5, 0.3687], ["N", 0.5, 0.8333, 0.3687], ["N", 0.5, 0.3333, 0.3687], ["N", 0.6667, 0.6667, 0.3687], ["N", 0.8333, 1.0, 0.3687], ["N", 0.6667, 0.1667, 0.3687], ["N", 0.8333, 0.5, 0.3687], ["N", 0.0, 0.8333, 0.3687], ["N", 1.0, 0.3333, 0.3687], ["H", 0.3333, 1.0, 0.3466], ["H", 0.1667, 0.1667, 0.3466], ["H", 0.3333, 0.5, 0.3466], ["H", 0.5, 0.8333, 0.3466], ["H", 0.6667, 0.6667, 0.3466], ["H", 0.6667, 0.1667, 0.3466], ["H", 0.8333, 0.5, 0.3466], ["H", 0.0, 0.8333, 0.3466], ["H", 1.0, 0.3333, 0.3466], ["Ga", 0.9997, 0.4901, 0.0025], ["Ga", 0.1667, 0.8191, 0.0018], ["Ga", 0.0136, 0.993, 0.9976], ["Ga", 0.1686, 0.3262, 0.0007], ["Ga", 0.3341, 0.6527, 0.9988], ["Ga", 0.3405, 0.1633, 0.9988], ["Ga", 0.5017, 0.4932, 0.0003], ["Ga", 0.6695, 0.8256, 0.999], ["Ga", 0.4991, 0.9925, 0.0002], ["Ga", 0.672, 0.328, 0.0009], ["Ga", 0.8417, 0.6653, 0.0011], ["Ga", 0.8315, 0.1563, 0.9994], ["N", 0.1703, 0.655, 0.015], ["N", 0.332, 0.9926, 0.0133], ["N", 0.173, 0.1609, 0.0135], ["N", 0.336, 0.4917, 0.0146], ["N", 0.4999, 0.8243, 0.0128], ["N", 0.5049, 0.3287, 0.0138], ["N", 0.6689, 0.66, 0.0136], ["N", 0.8414, 0.993, 0.0116], ["N", 0.666, 0.1586, 0.0145], ["N", 0.8357, 0.4958, 0.0148], ["N", 0.0068, 0.8306, 0.0152], ["N", 0.9994, 0.3218, 0.0142], ["Ga", 0.1677, 0.6653, 0.0567], ["Ga", 0.3332, 0.9996, 0.0559], ["Ga", 0.1674, 0.1653, 0.0557], ["Ga", 0.3337, 0.4994, 0.0564], ["Ga", 0.4997, 0.8317, 0.0555], ["Ga", 0.5003, 0.3327, 0.0561], ["Ga", 0.6667, 0.6659, 0.0559], ["Ga", 0.835, 0.9991, 0.0551], ["Ga", 0.6666, 0.1656, 0.0564], ["Ga", 0.8334, 0.4998, 0.0567], ["Ga", 0.0009, 0.834, 0.0566], ["Ga", 0.9999, 0.3312, 0.0563], ["N", 0.0, 0.5, 0.0701], ["N", 0.1667, 0.8333, 0.0701], ["N", 0.0, 0.0, 0.0701], ["N", 0.1667, 0.3333, 0.0701], ["N", 0.3333, 0.6667, 0.0701], ["N", 0.3333, 0.1667, 0.0701], ["N", 0.5, 0.5, 0.0701], ["N", 0.6667, 0.8333, 0.0701], ["N", 0.5, 0.0, 0.0701], ["N", 0.6667, 0.3333, 0.0701], ["N", 0.8333, 0.6667, 0.0701], ["N", 0.8333, 0.1667, 0.0701], ["Ga", 0.0, 0.5, 0.1125], ["Ga", 0.1667, 0.8333, 0.1125], ["Ga", 0.0, 0.0, 0.1125], ["Ga", 0.1667, 0.3333, 0.1125], ["Ga", 0.3333, 0.6667, 0.1125], ["Ga", 0.3333, 0.1667, 0.1125], ["Ga", 0.5, 0.5, 0.1125], ["Ga", 0.6667, 0.8333, 0.1125], ["Ga", 0.5, 0.0, 0.1125], ["Ga", 0.6667, 0.3333, 0.1125], ["Ga", 0.8333, 0.6667, 0.1125], ["Ga", 0.8333, 0.1667, 0.1125], ["N", 0.1667, 0.6667, 0.1263], ["N", 0.3333, 1.0, 0.1263], ["N", 0.1667, 0.1667, 0.1263], ["N", 0.3333, 0.5, 0.1263], ["N", 0.5, 0.8333, 0.1263], ["N", 0.5, 0.3333, 0.1263], ["N", 0.6667, 0.6667, 0.1263], ["N", 0.8333, 1.0, 0.1263], ["N", 0.6667, 0.1667, 0.1263], ["N", 0.8333, 0.5, 0.1263], ["N", 0.0, 0.8333, 0.1263], ["N", 1.0, 0.3333, 0.1263], ["Ga", 0.1667, 0.6667, 0.1687], ["Ga", 0.3333, 1.0, 0.1687], ["Ga", 0.1667, 0.1667, 0.1687], ["Ga", 0.3333, 0.5, 0.1687], ["Ga", 0.5, 0.8333, 0.1687], ["Ga", 0.5, 0.3333, 0.1687], ["Ga", 0.6667, 0.6667, 0.1687], ["Ga", 0.8333, 1.0, 0.1687], ["Ga", 0.6667, 0.1667, 0.1687], ["Ga", 0.8333, 0.5, 0.1687], ["Ga", 0.0, 0.8333, 0.1687], ["Ga", 1.0, 0.3333, 0.1687], ["N", 0.0, 0.5, 0.1826], ["N", 0.1667, 0.8333, 0.1826], ["N", 0.0, 0.0, 0.1826], ["N", 0.1667, 0.3333, 0.1826], ["N", 0.3333, 0.6667, 0.1826], ["N", 0.3333, 0.1667, 0.1826], ["N", 0.5, 0.5, 0.1826], ["N", 0.6667, 0.8333, 0.1826], ["N", 0.5, 0.0, 0.1826], ["N", 0.6667, 0.3333, 0.1826], ["N", 0.8333, 0.6667, 0.1826], ["N", 0.8333, 0.1667, 0.1826], ["Ga", 0.0, 0.5, 0.2249], ["Ga", 0.1667, 0.8333, 0.2249], ["Ga", 0.0, 0.0, 0.2249], ["Ga", 0.1667, 0.3333, 0.2249], ["Ga", 0.3333, 0.6667, 0.2249], ["Ga", 0.3333, 0.1667, 0.2249], ["Ga", 0.5, 0.5, 0.2249], ["Ga", 0.6667, 0.8333, 0.2249], ["Ga", 0.5, 0.0, 0.2249], ["Ga", 0.6667, 0.3333, 0.2249], ["Ga", 0.8333, 0.6667, 0.2249], ["Ga", 0.8333, 0.1667, 0.2249], ["N", 0.1667, 0.6667, 0.2388], ["N", 0.3333, 1.0, 0.2388], ["N", 0.1667, 0.1667, 0.2388], ["N", 0.3333, 0.5, 0.2388], ["N", 0.5, 0.8333, 0.2388], ["N", 0.5, 0.3333, 0.2388], ["N", 0.6667, 0.6667, 0.2388], ["N", 0.8333, 1.0, 0.2388], ["N", 0.6667, 0.1667, 0.2388], ["N", 0.8333, 0.5, 0.2388], ["N", 0.0, 0.8333, 0.2388], ["N", 1.0, 0.3333, 0.2388], ["H", 0.3333, 1.0, 0.2609], ["H", 0.1667, 0.1667, 0.2609], ["H", 0.3333, 0.5, 0.2609], ["H", 0.5, 0.8333, 0.2609], ["H", 0.6667, 0.6667, 0.2609], ["H", 0.6667, 0.1667, 0.2609], ["H", 0.8333, 0.5, 0.2609], ["H", 0.0, 0.8333, 0.2609], ["H", 1.0, 0.3333, 0.2609], ["O", 0.3937, 0.5377, 0.9055], ["O", 0.6644, 0.1268, 0.8447], ["O", 0.9488, 0.9447, 0.7476], ["O", 0.5228, 0.756, 0.8572], ["O", 0.0141, 0.5043, 0.7441], ["O", 0.3272, 0.3586, 0.6906], ["In", 0.1553, 0.1699, 0.6745], ["O", 0.9906, 0.4702, 0.9623], ["O", 0.4949, 0.4867, 0.9595], ["O", 0.6318, 0.031, 0.7158], ["Al", 0.9641, 0.2335, 0.8964], ["O", 0.6104, 0.0365, 0.7808], ["O", 0.5073, 0.5879, 0.7957], ["O", 0.1085, 0.8148, 0.7532], ["Al", 0.3332, 0.4522, 0.9403], ["In", 0.255, 0.9867, 0.7307], ["In", 0.3293, 0.0012, 0.6664], ["O", 0.6818, 0.7517, 0.9003], ["Al", 0.6406, 0.6924, 0.666], ["O", 0.156, 0.9906, 0.6928], ["O", 0.694, 0.3392, 0.9604], ["O", 0.4006, 0.786, 0.8096], ["Al", 0.62, 0.1313, 0.7479], ["O", 0.1539, 0.8253, 0.6466], ["O", 0.8722, 0.7102, 0.963], ["Al", 0.3545, 0.6706, 0.84], ["O", 0.8023, 0.6412, 0.7554], ["Al", 0.5477, 0.3125, 0.9382], ["O", 0.6762, 0.047, 0.8954], ["O", 0.895, 0.9223, 0.859], ["O", 0.8231, 0.3593, 0.691], ["O", 0.9095, 0.1773, 0.8608], ["Al", 0.1456, 0.6155, 0.9475], ["O", 0.1831, 0.5085, 0.6983], ["O", 0.5013, 0.5243, 0.6485], ["O", 0.1357, 0.6368, 0.9108], ["O", 0.3125, 0.6954, 0.7496], ["In", 0.9062, 0.4233, 0.7824], ["O", 0.7686, 0.4646, 0.81], ["O", 0.1375, 0.7619, 0.9633], ["O", 0.5236, 0.1677, 0.9149], ["Al", 0.8415, 0.3248, 0.9454], ["In", 0.6321, 0.5031, 0.7889], ["O", 0.2511, 0.1649, 0.7458], ["O", 0.8582, 0.1283, 0.7551], ["In", 0.6336, 0.4508, 0.8728], ["O", 0.1946, 0.4001, 0.7585], ["O", 0.9618, 0.6432, 0.6911], ["Al", 0.8223, 0.5042, 0.6659], ["In", 0.6372, 0.9647, 0.9361], ["Al", 0.1801, 0.5252, 0.7378], ["O", 0.4394, 0.8061, 0.9123], ["O", 0.9793, 0.5037, 0.6475], ["O", 0.6595, 0.8148, 0.9592], ["O", 0.8899, 0.3322, 0.91], ["In", 0.6236, 0.6142, 0.7266], ["In", 0.0517, 0.0257, 0.8276], ["O", 0.2212, 0.1751, 0.8523], ["O", 0.5008, 0.0075, 0.6463], ["O", 0.089, 0.0043, 0.9586], ["O", 0.1614, 0.3473, 0.6494], ["In", 0.2274, 0.7761, 0.7832], ["In", 0.0714, 0.1753, 0.752], ["Al", 0.9551, 0.8105, 0.7661], ["Al", 0.4142, 0.2466, 0.7619], ["Al", 0.8501, 0.2774, 0.8436], ["Al", 0.3926, 0.2543, 0.8404], ["O", 0.2331, 0.6817, 0.8636], ["O", 0.6589, 0.8283, 0.6457], ["Al", 0.3908, 0.0389, 0.9379], ["O", 0.4901, 0.6476, 0.6938], ["O", 0.0059, 0.0015, 0.6479], ["O", 0.752, 0.9456, 0.8106], ["O", 0.4068, 0.9582, 0.8686], ["O", 0.8061, 0.6531, 0.6473], ["Al", 0.5608, 0.1105, 0.8799], ["O", 0.7729, 0.7918, 0.6952], ["O", 0.2883, 0.9676, 0.8044], ["O", 0.2869, 0.5914, 0.9599], ["O", 0.1001, 0.1823, 0.7977], ["O", 0.2431, 0.9159, 0.9191], ["Al", 0.0915, 0.5208, 0.88], ["Al", 0.2899, 0.3756, 0.8814], ["Al", 0.7901, 0.0947, 0.79], ["O", 0.1888, 0.3121, 0.9615], ["O", 0.3942, 0.179, 0.9592], ["O", 0.3275, 0.1775, 0.6463], ["Al", 0.3276, 0.5056, 0.6724], ["O", 0.4811, 0.9804, 0.9605], ["In", 0.699, 0.6585, 0.9388], ["O", 0.3073, 0.6353, 0.6496], ["O", 0.6195, 0.7952, 0.7437], ["O", 0.9467, 0.7918, 0.911], ["O", 0.2846, 0.2863, 0.9158], ["In", 0.2766, 0.3951, 0.7994], ["O", 0.8249, 0.1766, 0.6494], ["O", 0.4835, 0.1654, 0.6927], ["O", 0.4518, 0.1128, 0.7516], ["O", 0.6705, 0.3567, 0.647], ["O", 0.6817, 0.5041, 0.6953], ["O", 0.6376, 0.4636, 0.9167], ["In", 0.6556, 0.1598, 0.6741], ["In", 0.987, 0.3266, 0.6761], ["In", 0.4619, 0.8067, 0.7161], ["O", 0.527, 0.42, 0.7497], ["In", 0.9386, 0.6369, 0.8303], ["O", 0.8042, 0.6365, 0.8617], ["Al", 0.0598, 0.84, 0.9397], ["O", 0.7299, 0.314, 0.7535], ["O", 0.7996, 0.1581, 0.9603], ["Al", 0.5038, 0.7099, 0.8941], ["In", 0.1568, 0.6672, 0.6736], ["O", 0.9832, 0.1198, 0.9185], ["O", 0.2679, 0.4909, 0.8355], ["In", 0.7305, 0.9674, 0.8573], ["O", 0.8771, 0.2588, 0.807], ["Al", 0.1334, 0.1645, 0.9368], ["Al", 0.8454, 0.7868, 0.8831], ["In", 0.9657, 0.8275, 0.6738], ["In", 0.5731, 0.7949, 0.7879], ["O", 0.0679, 0.6041, 0.8035], ["Al", 0.296, 0.8123, 0.8936], ["O", 0.5304, 0.2414, 0.8583], ["O", 0.4213, 0.2946, 0.8012], ["In", 0.8077, 0.975, 0.7213], ["O", 0.9675, 0.8211, 0.8053], ["O", 0.9962, 0.1663, 0.7028], ["O", 0.9408, 0.4555, 0.856], ["O", 0.3085, 0.8479, 0.6995], ["In", 0.4956, 0.344, 0.6743], ["O", 0.4407, 0.4157, 0.8589], ["In", 0.8335, 0.4934, 0.7258], ["In", 0.469, 0.0055, 0.8222], ["O", 0.1323, 0.3853, 0.8871]]}, "structure_after_r2scan": {"lattice_angstrom": [[9.567, 5.524, 0.0], [-9.567, 5.524, 0.0], [0.0, 0.0, 46.186]], "sites_fractional": [["Ga", 0.997, 0.5023, 0.607], ["Ga", 0.1621, 0.8332, 0.6062], ["Ga", 0.9964, 0.0024, 0.6082], ["Ga", 0.1636, 0.3374, 0.6082], ["Ga", 0.3319, 0.6672, 0.6094], ["Ga", 0.3296, 0.1709, 0.6062], ["Ga", 0.4996, 0.5061, 0.6074], ["Ga", 0.6642, 0.8374, 0.6072], ["Ga", 0.4994, 0.0017, 0.6067], ["Ga", 0.665, 0.3372, 0.6066], ["Ga", 0.8276, 0.6685, 0.6065], ["Ga", 0.8301, 0.1684, 0.609], ["N", 0.1661, 0.6677, 0.5939], ["N", 0.3302, 0.0023, 0.5937], ["N", 0.1624, 0.1704, 0.5938], ["N", 0.3312, 0.5015, 0.5941], ["N", 0.4946, 0.8331, 0.5936], ["N", 0.4982, 0.3379, 0.5936], ["N", 0.6638, 0.6692, 0.5926], ["N", 0.832, 0.0046, 0.5938], ["N", 0.6658, 0.1703, 0.5936], ["N", 0.8318, 0.5036, 0.593], ["N", 0.9959, 0.835, 0.5936], ["N", 0.9971, 0.3352, 0.5942], ["Ga", 0.1673, 0.6666, 0.5516], ["Ga", 0.3333, 0.0003, 0.5513], ["Ga", 0.1656, 0.1673, 0.5515], ["Ga", 0.333, 0.5003, 0.5517], ["Ga", 0.4989, 0.8326, 0.5516], ["Ga", 0.5, 0.3344, 0.5513], ["Ga", 0.6662, 0.667, 0.551], ["Ga", 0.8333, 0.0009, 0.5517], ["Ga", 0.6672, 0.1672, 0.5515], ["Ga", 0.8334, 0.5007, 0.5511], ["Ga", 0.9992, 0.8337, 0.5514], ["Ga", 0.9994, 0.3331, 0.5518], ["N", 0.0, 0.5, 0.5374], ["N", 0.1667, 0.8333, 0.5374], ["N", 0.0, 0.0, 0.5374], ["N", 0.1667, 0.3333, 0.5374], ["N", 0.3333, 0.6667, 0.5374], ["N", 0.3333, 0.1667, 0.5374], ["N", 0.5, 0.5, 0.5374], ["N", 0.6667, 0.8333, 0.5374], ["N", 0.5, 0.0, 0.5374], ["N", 0.6667, 0.3333, 0.5374], ["N", 0.8333, 0.6667, 0.5374], ["N", 0.8333, 0.1667, 0.5374], ["Ga", 0.0, 0.5, 0.495], ["Ga", 0.1667, 0.8333, 0.495], ["Ga", 0.0, 0.0, 0.495], ["Ga", 0.1667, 0.3333, 0.495], ["Ga", 0.3333, 0.6667, 0.495], ["Ga", 0.3333, 0.1667, 0.495], ["Ga", 0.5, 0.5, 0.495], ["Ga", 0.6667, 0.8333, 0.495], ["Ga", 0.5, 0.0, 0.495], ["Ga", 0.6667, 0.3333, 0.495], ["Ga", 0.8333, 0.6667, 0.495], ["Ga", 0.8333, 0.1667, 0.495], ["N", 0.1667, 0.6667, 0.4812], ["N", 0.3333, 1.0, 0.4812], ["N", 0.1667, 0.1667, 0.4812], ["N", 0.3333, 0.5, 0.4812], ["N", 0.5, 0.8333, 0.4812], ["N", 0.5, 0.3333, 0.4812], ["N", 0.6667, 0.6667, 0.4812], ["N", 0.8333, 1.0, 0.4812], ["N", 0.6667, 0.1667, 0.4812], ["N", 0.8333, 0.5, 0.4812], ["N", 0.0, 0.8333, 0.4812], ["N", 1.0, 0.3333, 0.4812], ["Ga", 0.1667, 0.6667, 0.4388], ["Ga", 0.3333, 1.0, 0.4388], ["Ga", 0.1667, 0.1667, 0.4388], ["Ga", 0.3333, 0.5, 0.4388], ["Ga", 0.5, 0.8333, 0.4388], ["Ga", 0.5, 0.3333, 0.4388], ["Ga", 0.6667, 0.6667, 0.4388], ["Ga", 0.8333, 1.0, 0.4388], ["Ga", 0.6667, 0.1667, 0.4388], ["Ga", 0.8333, 0.5, 0.4388], ["Ga", 0.0, 0.8333, 0.4388], ["Ga", 1.0, 0.3333, 0.4388], ["N", 0.0, 0.5, 0.4249], ["N", 0.1667, 0.8333, 0.4249], ["N", 0.0, 0.0, 0.4249], ["N", 0.1667, 0.3333, 0.4249], ["N", 0.3333, 0.6667, 0.4249], ["N", 0.3333, 0.1667, 0.4249], ["N", 0.5, 0.5, 0.4249], ["N", 0.6667, 0.8333, 0.4249], ["N", 0.5, 0.0, 0.4249], ["N", 0.6667, 0.3333, 0.4249], ["N", 0.8333, 0.6667, 0.4249], ["N", 0.8333, 0.1667, 0.4249], ["Ga", 0.0, 0.5, 0.3826], ["Ga", 0.1667, 0.8333, 0.3826], ["Ga", 0.0, 0.0, 0.3826], ["Ga", 0.1667, 0.3333, 0.3826], ["Ga", 0.3333, 0.6667, 0.3826], ["Ga", 0.3333, 0.1667, 0.3826], ["Ga", 0.5, 0.5, 0.3826], ["Ga", 0.6667, 0.8333, 0.3826], ["Ga", 0.5, 0.0, 0.3826], ["Ga", 0.6667, 0.3333, 0.3826], ["Ga", 0.8333, 0.6667, 0.3826], ["Ga", 0.8333, 0.1667, 0.3826], ["N", 0.1667, 0.6667, 0.3687], ["N", 0.3333, 1.0, 0.3687], ["N", 0.1667, 0.1667, 0.3687], ["N", 0.3333, 0.5, 0.3687], ["N", 0.5, 0.8333, 0.3687], ["N", 0.5, 0.3333, 0.3687], ["N", 0.6667, 0.6667, 0.3687], ["N", 0.8333, 1.0, 0.3687], ["N", 0.6667, 0.1667, 0.3687], ["N", 0.8333, 0.5, 0.3687], ["N", 0.0, 0.8333, 0.3687], ["N", 1.0, 0.3333, 0.3687], ["H", 0.3333, 1.0, 0.3466], ["H", 0.1667, 0.1667, 0.3466], ["H", 0.3333, 0.5, 0.3466], ["H", 0.5, 0.8333, 0.3466], ["H", 0.6667, 0.6667, 0.3466], ["H", 0.6667, 0.1667, 0.3466], ["H", 0.8333, 0.5, 0.3466], ["H", 0.0, 0.8333, 0.3466], ["H", 1.0, 0.3333, 0.3466], ["Ga", 0.9998, 0.4944, 0.0026], ["Ga", 0.1663, 0.8242, 0.0017], ["Ga", 0.0135, 0.9977, 0.9975], ["Ga", 0.1681, 0.3298, 0.0014], ["Ga", 0.3334, 0.6573, 0.9991], ["Ga", 0.3407, 0.1681, 0.9986], ["Ga", 0.5018, 0.4987, 0.0007], ["Ga", 0.6696, 0.8309, 0.9988], ["Ga", 0.4986, 0.9968, 0.0002], ["Ga", 0.6713, 0.3324, 0.0007], ["Ga", 0.8416, 0.6699, 0.0007], ["Ga", 0.8315, 0.1614, 0.9995], ["N", 0.1699, 0.6598, 0.0148], ["N", 0.332, 0.9972, 0.0132], ["N", 0.1732, 0.1645, 0.0136], ["N", 0.3354, 0.4962, 0.0148], ["N", 0.4999, 0.8286, 0.0127], ["N", 0.5048, 0.3332, 0.0137], ["N", 0.6697, 0.6655, 0.0135], ["N", 0.8416, 0.9979, 0.0115], ["N", 0.6657, 0.163, 0.0144], ["N", 0.8356, 0.5, 0.0146], ["N", 0.0066, 0.8348, 0.015], ["N", 0.9991, 0.3263, 0.0143], ["Ga", 0.1677, 0.666, 0.0567], ["Ga", 0.3332, 0.0002, 0.0559], ["Ga", 0.1674, 0.1656, 0.0558], ["Ga", 0.3337, 0.5, 0.0565], ["Ga", 0.4998, 0.8324, 0.0555], ["Ga", 0.5004, 0.3333, 0.0561], ["Ga", 0.667, 0.6668, 0.0559], ["Ga", 0.8352, 0.9998, 0.055], ["Ga", 0.6665, 0.1662, 0.0563], ["Ga", 0.8332, 0.5003, 0.0566], ["Ga", 0.0008, 0.8344, 0.0565], ["Ga", 0.9997, 0.3318, 0.0564], ["N", 0.0, 0.5, 0.0701], ["N", 0.1667, 0.8333, 0.0701], ["N", 0.0, 0.0, 0.0701], ["N", 0.1667, 0.3333, 0.0701], ["N", 0.3333, 0.6667, 0.0701], ["N", 0.3333, 0.1667, 0.0701], ["N", 0.5, 0.5, 0.0701], ["N", 0.6667, 0.8333, 0.0701], ["N", 0.5, 0.0, 0.0701], ["N", 0.6667, 0.3333, 0.0701], ["N", 0.8333, 0.6667, 0.0701], ["N", 0.8333, 0.1667, 0.0701], ["Ga", 0.0, 0.5, 0.1125], ["Ga", 0.1667, 0.8333, 0.1125], ["Ga", 0.0, 0.0, 0.1125], ["Ga", 0.1667, 0.3333, 0.1125], ["Ga", 0.3333, 0.6667, 0.1125], ["Ga", 0.3333, 0.1667, 0.1125], ["Ga", 0.5, 0.5, 0.1125], ["Ga", 0.6667, 0.8333, 0.1125], ["Ga", 0.5, 0.0, 0.1125], ["Ga", 0.6667, 0.3333, 0.1125], ["Ga", 0.8333, 0.6667, 0.1125], ["Ga", 0.8333, 0.1667, 0.1125], ["N", 0.1667, 0.6667, 0.1263], ["N", 0.3333, 1.0, 0.1263], ["N", 0.1667, 0.1667, 0.1263], ["N", 0.3333, 0.5, 0.1263], ["N", 0.5, 0.8333, 0.1263], ["N", 0.5, 0.3333, 0.1263], ["N", 0.6667, 0.6667, 0.1263], ["N", 0.8333, 1.0, 0.1263], ["N", 0.6667, 0.1667, 0.1263], ["N", 0.8333, 0.5, 0.1263], ["N", 0.0, 0.8333, 0.1263], ["N", 1.0, 0.3333, 0.1263], ["Ga", 0.1667, 0.6667, 0.1687], ["Ga", 0.3333, 1.0, 0.1687], ["Ga", 0.1667, 0.1667, 0.1687], ["Ga", 0.3333, 0.5, 0.1687], ["Ga", 0.5, 0.8333, 0.1687], ["Ga", 0.5, 0.3333, 0.1687], ["Ga", 0.6667, 0.6667, 0.1687], ["Ga", 0.8333, 1.0, 0.1687], ["Ga", 0.6667, 0.1667, 0.1687], ["Ga", 0.8333, 0.5, 0.1687], ["Ga", 0.0, 0.8333, 0.1687], ["Ga", 1.0, 0.3333, 0.1687], ["N", 0.0, 0.5, 0.1826], ["N", 0.1667, 0.8333, 0.1826], ["N", 0.0, 0.0, 0.1826], ["N", 0.1667, 0.3333, 0.1826], ["N", 0.3333, 0.6667, 0.1826], ["N", 0.3333, 0.1667, 0.1826], ["N", 0.5, 0.5, 0.1826], ["N", 0.6667, 0.8333, 0.1826], ["N", 0.5, 0.0, 0.1826], ["N", 0.6667, 0.3333, 0.1826], ["N", 0.8333, 0.6667, 0.1826], ["N", 0.8333, 0.1667, 0.1826], ["Ga", 0.0, 0.5, 0.2249], ["Ga", 0.1667, 0.8333, 0.2249], ["Ga", 0.0, 0.0, 0.2249], ["Ga", 0.1667, 0.3333, 0.2249], ["Ga", 0.3333, 0.6667, 0.2249], ["Ga", 0.3333, 0.1667, 0.2249], ["Ga", 0.5, 0.5, 0.2249], ["Ga", 0.6667, 0.8333, 0.2249], ["Ga", 0.5, 0.0, 0.2249], ["Ga", 0.6667, 0.3333, 0.2249], ["Ga", 0.8333, 0.6667, 0.2249], ["Ga", 0.8333, 0.1667, 0.2249], ["N", 0.1667, 0.6667, 0.2388], ["N", 0.3333, 1.0, 0.2388], ["N", 0.1667, 0.1667, 0.2388], ["N", 0.3333, 0.5, 0.2388], ["N", 0.5, 0.8333, 0.2388], ["N", 0.5, 0.3333, 0.2388], ["N", 0.6667, 0.6667, 0.2388], ["N", 0.8333, 1.0, 0.2388], ["N", 0.6667, 0.1667, 0.2388], ["N", 0.8333, 0.5, 0.2388], ["N", 0.0, 0.8333, 0.2388], ["N", 1.0, 0.3333, 0.2388], ["H", 0.3333, 1.0, 0.2609], ["H", 0.1667, 0.1667, 0.2609], ["H", 0.3333, 0.5, 0.2609], ["H", 0.5, 0.8333, 0.2609], ["H", 0.6667, 0.6667, 0.2609], ["H", 0.6667, 0.1667, 0.2609], ["H", 0.8333, 0.5, 0.2609], ["H", 0.0, 0.8333, 0.2609], ["H", 1.0, 0.3333, 0.2609], ["O", 0.3965, 0.5563, 0.9069], ["O", 0.6601, 0.131, 0.8438], ["O", 0.9479, 0.9486, 0.748], ["O", 0.5176, 0.7647, 0.8576], ["O", 0.0167, 0.5112, 0.7438], ["O", 0.3292, 0.3626, 0.6905], ["In", 0.1568, 0.1735, 0.6746], ["O", 0.9915, 0.4787, 0.9623], ["O", 0.4942, 0.5015, 0.9602], ["O", 0.6332, 0.0356, 0.7155], ["Al", 0.9637, 0.2455, 0.8963], ["O", 0.6075, 0.042, 0.7799], ["O", 0.5069, 0.5924, 0.7962], ["O", 0.1039, 0.8141, 0.752], ["Al", 0.3327, 0.4656, 0.9419], ["In", 0.2527, 0.9908, 0.7315], ["In", 0.3309, 0.0044, 0.6667], ["O", 0.6807, 0.7632, 0.9002], ["Al", 0.6441, 0.6945, 0.6657], ["O", 0.158, 0.9949, 0.693], ["O", 0.6937, 0.3473, 0.9601], ["O", 0.3987, 0.7913, 0.8091], ["Al", 0.6189, 0.1376, 0.747], ["O", 0.1555, 0.8288, 0.6466], ["O", 0.8702, 0.7163, 0.9625], ["Al", 0.3505, 0.6806, 0.8401], ["O", 0.8, 0.6429, 0.7547], ["Al", 0.5484, 0.3178, 0.9376], ["O", 0.6726, 0.0533, 0.8947], ["O", 0.8917, 0.9277, 0.8579], ["O", 0.825, 0.3634, 0.6907], ["O", 0.9078, 0.1885, 0.8611], ["Al", 0.145, 0.6253, 0.9473], ["O", 0.1847, 0.5115, 0.698], ["O", 0.5025, 0.527, 0.6483], ["O", 0.1316, 0.6462, 0.9108], ["O", 0.315, 0.6984, 0.7491], ["In", 0.9072, 0.4273, 0.7817], ["O", 0.7666, 0.4667, 0.8093], ["O", 0.1377, 0.772, 0.9628], ["O", 0.5213, 0.1729, 0.9143], ["Al", 0.8422, 0.3346, 0.9455], ["In", 0.6308, 0.5071, 0.7887], ["O", 0.2482, 0.1687, 0.7464], ["O", 0.8584, 0.1332, 0.7551], ["In", 0.6241, 0.458, 0.8724], ["O", 0.1936, 0.4055, 0.7591], ["O", 0.9629, 0.6466, 0.6907], ["Al", 0.8241, 0.5076, 0.6654], ["In", 0.6414, 0.9798, 0.9361], ["Al", 0.1813, 0.5287, 0.7373], ["O", 0.435, 0.8202, 0.9122], ["O", 0.981, 0.5075, 0.6471], ["O", 0.6615, 0.8269, 0.9588], ["O", 0.8873, 0.3415, 0.9099], ["In", 0.623, 0.6174, 0.7262], ["In", 0.0499, 0.0179, 0.8253], ["O", 0.2207, 0.1261, 0.85], ["O", 0.502, 0.0112, 0.6462], ["O", 0.0878, 0.0132, 0.958], ["O", 0.1625, 0.3496, 0.6492], ["In", 0.2235, 0.7734, 0.7818], ["In", 0.0702, 0.1804, 0.7529], ["Al", 0.9517, 0.8105, 0.7653], ["Al", 0.4121, 0.2514, 0.7622], ["Al", 0.8448, 0.2839, 0.8432], ["Al", 0.3854, 0.2482, 0.8406], ["O", 0.2267, 0.6917, 0.8631], ["O", 0.6612, 0.8302, 0.6455], ["Al", 0.3892, 0.0452, 0.9377], ["O", 0.492, 0.6511, 0.6934], ["O", 0.0078, 0.0047, 0.6478], ["O", 0.7472, 0.9504, 0.8101], ["O", 0.4029, 0.9661, 0.8673], ["O", 0.8071, 0.6567, 0.6471], ["Al", 0.5574, 0.1169, 0.8789], ["O", 0.7748, 0.7958, 0.6952], ["O", 0.2884, 0.9689, 0.8001], ["O", 0.2855, 0.5996, 0.9598], ["O", 0.101, 0.1891, 0.7987], ["O", 0.2405, 0.9262, 0.9185], ["Al", 0.0862, 0.5319, 0.88], ["Al", 0.2949, 0.4034, 0.8842], ["Al", 0.7857, 0.0995, 0.7895], ["O", 0.1875, 0.3205, 0.9622], ["O", 0.3942, 0.187, 0.9588], ["O", 0.3285, 0.1802, 0.6463], ["Al", 0.3303, 0.5093, 0.6721], ["O", 0.482, 0.9901, 0.9605], ["In", 0.6959, 0.6665, 0.9386], ["O", 0.3083, 0.6375, 0.6493], ["O", 0.6197, 0.7992, 0.7435], ["O", 0.9441, 0.7986, 0.9104], ["O", 0.2828, 0.3026, 0.9163], ["In", 0.2772, 0.4022, 0.8001], ["O", 0.8272, 0.1813, 0.649], ["O", 0.4873, 0.1699, 0.6923], ["O", 0.4526, 0.1219, 0.7505], ["O", 0.6723, 0.3605, 0.6466], ["O", 0.6824, 0.5084, 0.6949], ["O", 0.6291, 0.47, 0.9163], ["In", 0.6581, 0.1637, 0.6736], ["In", 0.9888, 0.3304, 0.6758], ["In", 0.4642, 0.811, 0.7154], ["O", 0.5231, 0.4248, 0.7499], ["In", 0.9328, 0.6375, 0.8302], ["O", 0.7961, 0.6419, 0.8611], ["Al", 0.0589, 0.8492, 0.939], ["O", 0.732, 0.3196, 0.7528], ["O", 0.8005, 0.1683, 0.9604], ["Al", 0.5046, 0.7281, 0.8947], ["In", 0.1585, 0.6704, 0.6734], ["O", 0.9837, 0.1326, 0.9183], ["O", 0.2655, 0.5018, 0.8354], ["In", 0.7315, 0.9773, 0.8566], ["O", 0.8722, 0.2629, 0.8068], ["Al", 0.133, 0.1759, 0.937], ["Al", 0.8423, 0.7944, 0.8825], ["In", 0.9677, 0.8314, 0.6738], ["In", 0.5697, 0.7978, 0.7874], ["O", 0.0646, 0.6069, 0.8033], ["Al", 0.2923, 0.824, 0.8929], ["O", 0.534, 0.2522, 0.8581], ["O", 0.4207, 0.2994, 0.8016], ["In", 0.8089, 0.9794, 0.7212], ["O", 0.9612, 0.817, 0.8043], ["O", 0.9969, 0.1704, 0.7029], ["O", 0.9358, 0.4623, 0.856], ["O", 0.3095, 0.8502, 0.6995], ["In", 0.4971, 0.3471, 0.674], ["O", 0.4202, 0.4055, 0.8597], ["In", 0.8351, 0.4984, 0.7252], ["In", 0.465, 0.0104, 0.8206], ["O", 0.1315, 0.3998, 0.8873]]}, "definitions": "The barrier for holes is the channel's valence edge less the insulator's, and that for electrons is the insulator's conduction edge less the channel's. By our own rule, the glass's valence edge passes over one filled level for every 20 anions, which in oxides usually puts it 0.2 to 0.7 eV under the highest, and with nitrogen can put it further. Its conduction edge passes over up to as many empty levels that are spread over fewer than ten atoms.", "run_times": ["r²SCAN and HSE06 on the channel's crystal (4 atoms): 11 s on 16 vCPUs (Intel Xeon).", "melt, quench and vibrations of the glass with PET-MAD, 6 runs (120 atoms): 2,174 to 2,295 s each on 4 vCPUs (AMD EPYC).", "r²SCAN relaxation of the glass in the DFT code, 6 runs (120 atoms): 170 to 419 s each on 16 vCPUs (AMD EPYC).", "levels of the glass in the DFT code, once with HSE06 and twice with dielectric-dependent PBE0, 6 runs (120 atoms): 229 to 1,164 s each on 16 vCPUs (AMD EPYC, Intel Xeon).", "melt and quench of the insulator on the channel with PET-MAD, 10 runs (302 atoms): 689 to 1,858 s each on 16 vCPUs (AMD EPYC, Intel Xeon).", "r²SCAN relaxation of the stack in the DFT code, 10 runs (392 atoms): 281 to 630 s each on 16 vCPUs (AMD EPYC, Intel Xeon)."]}